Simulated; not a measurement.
{"formula": "Sr3Gd4O9", "space_group": "R3", "property": "piezoelectric response", "method": {"name": "r²SCAN, from the Berry phases and stresses of strained cells, the Born charges and the vibrations at Γ, at 0 K, with those charges from Berry phases, and with the electronic permittivity in HSE06, in its magnetic order", "program": "dft", "known_error": "In our tests of r²SCAN on three crystals like wurtzite, d₃₃ was 2 to 20% from the measured one, and a soft crystal's coefficients, or those whose electrons' and atoms' parts largely cancel, can be much further off; none of those tests was on a magnet."}, "notes": ["Perturbation theory here doesn't take r²SCAN with spin, so the electronic permittivity, on which k² and g rest in part, is HSE06's. In our tests HSE06's electronic permittivity was 5% below the measured one in MnO, and 7 to 25% below PBEsol+U's in four oxides.", "The coefficients are the independent ones of one domain, in Voigt's notation, with x along a and y in the plane of a and b. e is for a held strain, and d for a free crystal.", "The remaining notes are on the crystal's structure and ground state.", "The gap in r²SCAN is typically 20 to 30% too narrow, by our tests.", "r²SCAN can choose the wrong magnetic order, or give one to a crystal that really has none."], "caution": "The crystal's structure or ground state is in some doubt; see the notes after the results.", "structure": {"cell": {"a": 6.008, "c": 25.688}, "sites": [["Sr", "3a", 0, 0, 0], ["Sr", "3a", 0, 0, 0.1771], ["Sr", "3a", 0, 0, 0.5693], ["Gd", "3a", 0, 0, 0.3076], ["Gd", "3a", 0, 0, 0.4333], ["Gd", "3a", 0, 0, 0.7433], ["Gd", "3a", 0, 0, 0.8717], ["O", "9b", 0.0201, 0.6239, 0.0361], ["O", "9b", 0.0665, 0.3369, 0.9226], ["O", "9b", 0.0713, 0.732, 0.4825]], "relaxed_in": "r²SCAN", "starting_structure": "a guess, made by putting other elements into a known structure and scaling its cell"}, "values": {"largest_longitudinal_e_C_per_m2": 0.65, "largest_longitudinal_d_pC_per_N": 3.9, "largest_shear_d_pC_per_N": 7.5, "size_of_hydrostatic_d_pC_per_N": 1.6, "largest_longitudinal_g_mV_m_per_N": 22.4, "largest_thickness_coupling_k2_percent": 1.0, "largest_shear_thickness_coupling_k2_percent": 1.3, "largest_clamped_film_e31f_C_per_m2": 0.31, "largest_harvesting_figure_GPa": 0.6, "e_C_per_m2": {"e11": 0.09, "e14": 0.09, "e15": -0.23, "e22": -0.04, "e31": 0.08, "e33": -0.65}, "d_pC_per_N": {"d11": 1.1, "d14": 2.8, "d15": -7.0, "d22": -0.6, "d31": 1.1, "d33": -3.8}, "elastic_constants_GPa": {"C11": 187, "C12": 93.5, "C13": 62.4, "C33": 210, "C44": 34.0, "C14": 1.7, "C15": 2.3}}, "ground_state": {"method": "r²SCAN", "program": "dft", "energy_above_hull_meV_per_atom": 75, "magnetic_order": "ferrimagnetic", "kind_of_order_is_decided_in_this_method": false}, "notes_on_the_results": {"notes": ["The longitudinal e is largest in size along c, at −0.65 C/m². Of that, −0.02 comes from the electrons with the atoms held, and −0.63 from the atoms' shifts, to which the vibration at 73 cm⁻¹ (75% Sr and 20% Gd, by kinetic energy) gives −0.35.", "A plate's most nearly longitudinal thickness vibration has a coupling k² of up to 1.0%, with the plate's normal along c. Along it, the static permittivity with the cell held is 22.5, and the stiffness against stretching is 210 GPa. A shear thickness vibration's k² is up to 1.3%, with the normal along (x, y, z) = (−0.69, −0.69, 0.25). Its motion is along (x, y, z) = (−0.15, 0.36, 0.92), with an e of 0.28 C/m² in size and a stiffness at zero field of 39.7 GPa. The static permittivity along that normal is 16.8.", "In a film that its substrate holds in the plane, the transverse coefficient e₃₁,f, which is the charge on its faces for a stretch in the plane, is up to 0.31 C/m² in size, with the film's normal along (x, y, z) = (−0.86, 0.00, 0.52). With that normal, e₃₁,f is +0.31 C/m² for a stretch along (x, y, z) = (−0.29, 0.83, −0.48), against +0.11 for one across that. Of the +0.31, +0.14 comes from the electrons with the atoms held, and +0.17 from the atoms' shifts, to which the vibration at 81 cm⁻¹ (43% Gd, 30% Sr and 27% O, by kinetic energy) gives +0.16. The harvesting figure e₃₁,f²/ε is up to 0.6 GPa, with the normal along (x, y, z) = (0.43, 0.81, 0.41), where e₃₁,f is 0.30 C/m² in size and the film's relative permittivity is 17.6.", "In size, the largest longitudinal d is 3.9 pC/N, along (x, y, z) = (0.21, 0.57, 0.79). The largest voltage coefficient g of a plate with electrodes on its faces, which is d over the free crystal's permittivity, both along its normal, is 22.4 mV m/N, along (x, y, z) = (0.27, 0.74, 0.62). The largest shear coefficient of any cut is 7.5 pC/N in size, with the field along (x, y, z) = (−0.70, −0.70, 0.10), and the shear in a plane that contains the field. The hydrostatic coefficient, which is the polarisation that an equal pressure on all sides gives, is 1.6 pC/N in size. For a field along the polar axis, in whichever sense gives the larger result, the least of the three principal strain coefficients is −1.1 pC/N.", "For comparison, the crystal was relaxed again and calculated wholly in PBEsol. Its volume there is 2.2% smaller. That gives a largest longitudinal e of 0.64 C/m² and d of 4.1 pC/N. That relaxation, and any run in PBEsol with phonons or Berry phases, count in this record's times, but not in its values.", "The remaining notes are on the crystal's structure and ground state.", "The magnetic order is undecided, since the lowest states are too close to rank with confidence. Its opposed Gd moments are equal, as in an antiferromagnet, and it counts as ferrimagnetic only because no symmetry relates their sites."]}, "run_times": {"this_property": ["r²SCAN finite-difference Γ-point phonons with their ground state (16 atoms, 32 k-points, spin-polarised): 15 min on 16 vCPUs (AMD EPYC).", "r²SCAN single point with Berry-phase polarisation, 2 runs (16 atoms, 4×4×4 k-mesh, spin-polarised): 96 to 98 s each on 4 vCPUs (AMD EPYC).", "r²SCAN single point with Berry-phase polarisation, 36 runs (16 atoms, 4×4×4 k-mesh, spin-polarised): 54 s to 2.3 min each on 16 vCPUs, summing to 44 min.", "HSE06 single point (16 atoms, 16 k-points, spin-polarised): 37 s on 16 vCPUs (AMD EPYC).", "HSE06 DFPT permittivity and Born charges with their ground state (16 atoms, 16 k-points, spin-polarised): 7.3 min on 32 vCPUs (AMD EPYC).", "PBEsol single point (16 atoms, 32 k-points, spin-polarised): 15 s on 4 vCPUs (AMD EPYC).", "PBEsol single point (16 atoms, 196 k-points, spin-polarised): 15 s on 16 vCPUs (AMD EPYC).", "PBEsol relaxation (16 atoms, 32 k-points, spin-polarised, 7 steps): 23 s on 4 vCPUs (AMD EPYC).", "PBEsol single point with band energies, 2 runs (16 atoms, 196 k-points, spin-polarised): 25 s (bands at 51 k-points) and 50 s (bands at 25 k-points) on 16 vCPUs.", "PBEsol DFPT Γ-point phonons, permittivity and Born charges with their ground state (16 atoms, 81 k-points, 200-point k-mesh for the field's response in a reduced basis, spin-polarised): 13 min on 16 vCPUs (AMD EPYC).", "PBEsol single point with Berry-phase polarisation (16 atoms, 5×5×5 k-mesh, spin-polarised): 1.7 min on 4 vCPUs (AMD EPYC).", "PBEsol single point with Berry-phase polarisation, 4 runs (16 atoms, 5×5×5 k-mesh, spin-polarised): 81 s to 1.8 min each on 16 vCPUs (AMD EPYC), summing to 6.5 min.", "Together these used 26 vCPU-hours."]}}